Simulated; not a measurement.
{"formula": "Sr2MgPd3Zn4", "space_group": "P-4m2", "property": "orbital make-up of the electronic states", "method": {"name": "r²SCAN, with Löwdin's projections of the states", "program": "our DFT code", "known_error": "In our tests on 61 crystals, our DFT code and VASP agreed within 0.05 eV on a centre and 1 point on a share nine times in ten, but another choice of orbitals often changes a share by 10 to 60% of itself, and typically moves a centre by 0.1 eV, or by 0.3 for an early metal's d and 0.7 for a metal's p."}, "notes": ["Our DFT code projects the states on free atoms' orbitals, made orthogonal by Löwdin's method, and our own script averages over energy, so counts and shares are approximate.", "A shell's centre is the mean energy of the middle 80% of its filled states, over all its element's atoms, and its marks are the means around their 10% and 90% points. Its count includes its share of the bonds, so a formally empty shell has one too.", "In our tests against measurement (in arXiv:1505.05245 and arXiv:2007.11150), r²SCAN put the d states of Zn and Cd 1.6 to 3.2 eV too high.", "Energies are from the Fermi level, and states are counted down to −12 eV, or −17 for Zn 3d. A shell may have gaps between its marks, so its centre is a mean and needn't be a level. Weight in a distant band can pull a mark far out, and the centre too.", "Densities of states are of both spins, and are converged to about 5%, except beside narrow peaks and in dips. Those at the Fermi level are averaged over about 0.1 eV, so beside a steep edge they take in its tail.", "The empty d shell of Sr is projected on for the shares, and not for the counts.", "The d shell of Sr is wide enough to take in part of the neighbours' states, so its weight at the Fermi level can be too high."], "caution": "Some of these results are doubtful; see the notes after them.", "structure": {"cell": {"a": 4.262, "c": 11.233}, "sites": [["Sr", "2g", 0, 0.5, 0.264], ["Mg", "1a", 0, 0, 0], ["Pd", "1b", 0.5, 0.5, 0], ["Pd", "2g", 0, 0.5, 0.6276], ["Zn", "1c", 0.5, 0.5, 0.5], ["Zn", "1d", 0, 0, 0.5], ["Zn", "2g", 0, 0.5, 0.856]], "relaxed_in": "r²SCAN", "starting_structure": "a calculated one from the Alexandria database"}, "values": {"filled_shells": {"Pd 4d": {"electrons_per_atom": 9.7, "centre_eV": -3.03, "lower_mark_eV": -4.2, "upper_mark_eV": -2.2}, "Zn 3d": {"electrons_per_atom": 10.0, "centre_eV": -7.38, "lower_mark_eV": -7.5, "upper_mark_eV": -7.2}}, "states_at_the_fermi_level_per_eV_per_atom": 0.43, "mean_states_per_eV_per_atom_in_ranges_from_the_fermi_level": {"−1.5 to 0 eV": 0.36, "−0.3 to 0 eV": 0.43, "0 to 0.3 eV": 0.42, "0 to 1.5 eV": 0.49}, "shares_at_the_fermi_level_percent": {"Sr 4d": 26, "Pd 4d": 12, "Zn 3d": 1, "the rest": 62}, "states_at_the_fermi_level_per_eV_per_atom_of_its_element": {"Sr 4d": 0.56, "Pd 4d": 0.17, "Zn 3d": 0.007}}, "ground_state": {"method": "r²SCAN", "program": "our DFT code", "energy_above_hull_meV_per_atom": 56, "magnetic_order": "none"}, "notes_on_the_results": {"notes": ["Within 1.5 eV of the Fermi level the density of states, per eV and atom and averaged over about 0.1 eV, is highest (0.54) at +1.05 eV. Within 1.5 eV of the Fermi level it is lowest (0.27) at −0.75 eV.", "The rest of the states lies in shells that aren't named, such as most elements' outer s, or in no orbital, as between the atoms. At the Fermi level it is so large that the named shells are a poor description. Most metals' empty p shells aren't projected on, so their neighbours' counts and shares take in part of that weight."]}, "run_times": {"this_property": ["Our DFT code, r²SCAN single point with density of states, 2 runs (10 atoms, 256 k-points, 1,536-point k-mesh for the density of states): 35 to 37 s each on 16 vCPUs (AMD EPYC).", "Of these, the runs added for the analysis of the shells (methods run: r²SCAN) used 9.3 vCPU-minutes.", "Of these, the runs added for the analysis of the Fermi level (methods run: r²SCAN) used 9.9 vCPU-minutes.", "A calculation may also rest on runs that weren't added for it."]}}